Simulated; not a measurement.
{"formula": "Cs2TlCeF6", "space_group": "Fm-3m", "property": "refractive index and optical absorption", "method": {"name": "r²SCAN+U by independent particles, moved to HSE06's gap, without excitons, local fields, phonons or spin–orbit coupling", "program": "dft", "known_error": "We have no test on magnets, and in our tests on 54 other crystals with direct gaps over 1.2 eV, it missed the refractive index measured below the gap by 3% on average."}, "notes": ["In a magnet one shift for all transitions is crude, and those within an ion's own shell, which colour many such crystals, are missing. With Tl, spin–orbit coupling could lower the edge by anything from almost nothing to about 1.2 eV, and no value from this spectrum is corrected for that. If p, d or f levels of Tl form a band edge, spin–orbit coupling mixes them, which can brighten a weak or forbidden transition, though not one that parity forbids. r²SCAN+U misplaces the f levels of Ce, so the transitions from or to them are unreliable.", "Spin–orbit coupling, which is left out, splits a partly filled f shell, and may change the gap and this spectrum markedly.", "The onsets share the error of HSE06's gap. We have no test on such magnets, and in our tests on 44 magnetic insulators of 3d metals HSE06 missed the measured gap by 0.7 eV on average.", "The remaining notes are on the crystal's structure and ground state.", "In our tests on UO₂, CeO₂ and CeF₃, the gap in r²SCAN+U was about 1 to 3 eV too narrow (against the measured gaps in Chen and Kaltsoyannis, J. Phys. Chem. C 126, 11426, 2022; Lukens et al., Chemical Science, 2023; and Itoh et al., Journal of Luminescence, 2009).", "With spin–orbit coupling a gap in r²SCAN+U is usually too narrow, so it needn't be nearer the real one than the gap without.", "r²SCAN+U can choose the wrong magnetic order, or give one to a crystal that really has none."], "caution": "The crystal's structure or ground state is in some doubt; see the notes after the results.", "structure": {"cell": {"a": 9.872}, "sites": [["Cs", "8c", 0.25, 0.25, 0.25], ["Tl", "4a", 0, 0, 0], ["Ce", "4b", 0.5, 0.5, 0.5], ["F", "24e", 0.2686, 0, 0]], "relaxed_in": "r²SCAN+U (U = 1 eV on Ce)", "starting_structure": "a calculated one from the Alexandria database"}, "values": {"refractive_index_at_long_wavelengths": 1.55, "electronic_permittivity": 2.39, "refractive_index_at_589_nm": 1.56, "abbe_number": 52, "onset_of_direct_absorption_at_1_per_μm_eV": 5.5, "onset_above_band_gap_eV": 1.59, "onset_of_direct_absorption_at_10_per_μm_eV": 6.81, "direct_absorption_at_589_nm_per_μm": 0, "efficiency_of_an_ideal_solar_cell_0.5_μm_thick_by_direct_absorption_percent": 0.0}, "ground_state": {"method": "r²SCAN+U", "program": "dft", "energy_above_hull_meV_per_atom": 56, "magnetic_order": "ferromagnetic", "kind_of_order_is_decided_in_this_method": false}, "notes_on_the_results": {"notes": ["Every transition is moved up by 1.62 eV, which makes the least direct gap 3.91 eV, as in HSE06. That is also its band gap.", "The transition across r²SCAN+U's least direct gap, at X, is forbidden or nearly so: its Kane energy 2|p|²/m is under 0.01 eV. No transition at that point up to 3.0 eV higher has a mean Kane energy of 1 eV.", "Direct absorption that is under 1 per μm, but can still matter in a thick piece, begins at the least direct gap of 3.91 eV.", "Up to 11 eV, the mean ε₂, smoothed by 0.1 eV, has peaks of 0.30 at 5.6 eV, 2.0 at 7.0 eV, 2.6 at 7.6 eV and 2.7 at 9.7 eV.", "The remaining notes are on the crystal's structure and ground state.", "The magnetic order is undecided, since the lowest states are too close to rank with confidence."]}, "run_times": {"this_property": ["HSE06 single point with band energies (10 atoms, 3×3×3 k-mesh, bands at 3 k-points, spin-polarised): 32 s on 16 vCPUs (AMD EPYC).", "r²SCAN+U single point with independent-particle optics, 2 runs (10 atoms, 6×6×6 k-mesh, spin-polarised): 62 s (1 k-point for the optics, 30 empty bands) and 8.5 min (57 empty bands, k·p interpolation between the k-points) on 4 vCPUs (Intel Xeon).", "Together these used 47 vCPU-minutes."]}}